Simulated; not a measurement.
{"formula": "KAgBiCl5", "space_group": "C2/c", "property": "spin–orbit splittings at the band edges", "method": {"name": "r²SCAN with spin–orbit coupling", "program": "dft", "known_error": "In our tests on 11 semiconductors with no atom heavier than tellurium, r²SCAN's split-off energies were typically 5% under the measured ones (in Carrier and Wei, arXiv:cond-mat/0403409), while its gaps are usually too narrow, and its spin splittings have had only one test against measurement (Sakano et al., arXiv:1205.3005)."}, "notes": ["The bands, and so the gap, were made self-consistent with spin–orbit coupling, with no atom moved.", "The crystal has an inversion, which with time reversal keeps every level twofold, so no band's spins are split.", "Coordinates of k are in the reciprocal axes of the conventional cell.", "The remaining notes are on the crystal's structure and ground state.", "r²SCAN+rVV10 puts Cu's and Ag's filled d levels too high, so such a compound's gap is typically 1 to 2 eV too narrow, and can close.", "With spin–orbit coupling a gap in r²SCAN+rVV10 is usually too narrow, so it needn't be nearer the real one than the gap without."], "structure": {"cell": {"a": 8.41, "b": 12.193, "c": 9.644, "beta": 107.45}, "sites": [["K", "4e", 0, 0.3692, 0.25], ["Ag", "4e", 0, 0.6707, 0.25], ["Bi", "4a", 0, 0, 0], ["Cl", "4e", 0, 0.1047, 0.25], ["Cl", "8f", 0.1339, 0.1916, 0.6177], ["Cl", "8f", 0.1817, 0.4341, 0.9706]], "relaxed_in": "r²SCAN+rVV10", "starting_structure": "a calculated one from the Alexandria database"}, "values": {"r²SCAN_gap_without_the_coupling_eV": 3.17, "r²SCAN_gap_with_the_coupling_eV": 2.26, "valence_top_at": "near k = (0.58, 0, −0.17)", "conduction_bottom_at": "zone-boundary point k = (0.5, 0.5, 0)", "valence_spin_splitting_meV": 0, "valence_spin_splitting_coefficient_α_eV_Å": 0, "conduction_spin_splitting_meV": 0, "conduction_spin_splitting_coefficient_α_eV_Å": 0}, "ground_state": {"method": "r²SCAN+rVV10", "program": "dft", "energy_above_hull_meV_per_atom": 54, "magnetic_order": "none"}, "notes_on_the_results": {"notes": ["Without the coupling, neither edge is a threefold level that lies clear of the other bands, so no split-off energy is given."]}, "run_times": {"this_property": ["r²SCAN single point (16 atoms, 3×3×3 k-mesh): 16 s on 4 vCPUs (Intel Xeon).", "r²SCAN single point (16 atoms, 100 k-points): 18 s on 16 vCPUs (Intel Xeon).", "r²SCAN single point with band energies, 3 runs (16 atoms, 3×3×3 k-mesh): from 10 s (bands at 27 k-points) to 21 s (bands at 42 k-points) on 16 vCPUs (Intel Xeon), summing to 52 s.", "r²SCAN+SOC single point with band energies (16 atoms, 3×3×3 k-mesh, with a search for the band edges over many further k-points): 43 s on 16 vCPUs (Intel Xeon).", "Together these used 31 vCPU-minutes."]}}